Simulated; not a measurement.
{"series": "On SrF₂(111), one Sr atom takes one CH₃COO after another", "what_changes": "their number", "about": "These values are gathered from the members' own records, and the series may have further members that aren't given here. A pair of members is compared in the methods that have both. The methods disagree on it if two put it in opposite orders, each by more than any stated margin, and it's otherwise too close to tell if one is within that margin. Signs are counted likewise. A percentage is null where the mean size is within the margin. Agreement between methods doesn't show that they're right.", "quantities": [{"quantity": "the energy to take up the last ligand from its acid, in eV", "methods_and_checks": ["A model of a step in thermal atomic layer etching. Materials and reagents are varied systematically, so this pair needn't be a known or workable etch. Each value is the energy of its equation's right side less the left, so a large positive one is a very unfavourable step. What isn't in square brackets is a gas. Each gas is the one written molecule, though some would condense or form dimers, as those of Al and Ga do strongly. Plane-wave PAW DFT, with no zero-point terms. Learned potentials proposed the structures, r²SCAN+rVV10 converged them, and any other method is a single point on those. RPBE has no dispersion term, so can put a state that dispersion binds, as it does a large adsorbed molecule, far too high. This sort missed our check against the temperatures at which chlorosilanes and TiCl₄ begin to etch fluoride powders, which tests only an order. Over 17 cases, the energy of an atom's whole removal from one flat face in r²SCAN+rVV10 put 28 of 38 like pairs (74%) in the measured order, where the mark was 75% and chance gives 50%. Those cases rest on seven slabs, and no other ligand or sort of surface was tested. With two or more ligands on the atom, one search alone can miss a far lower form. "], "members": [{"member": "1", "note": "[surface] + CH₃COOH → [Sr with 1 CH₃COO] + HF.", "r²SCAN+rVV10": 0.21, "HSE06-D3(BJ)": 0.09, "rev-vdW-DF2": 0.23, "RPBE": 0.5, "ωB97M-V": 0.18}, {"member": "2", "note": "[Sr with 1 CH₃COO] + CH₃COOH → [Sr with 2 CH₃COO] + HF.", "r²SCAN+rVV10": 0.08, "HSE06-D3(BJ)": 0.02, "rev-vdW-DF2": 0.14, "RPBE": 0.61, "ωB97M-V": 0.04}], "agreement": {"margin": 0.03, "all methods but RPBE": {"on_each_member's_sign": {"agree": 1, "disagree": 0, "too_close_to_tell": 1}, "on_each_pair's_order": {"agree": 1, "disagree": 0}}, "all methods": {"on_each_member's_sign": {"agree": 1, "disagree": 0, "too_close_to_tell": 1}, "on_each_pair's_order": {"agree": 0, "disagree": 1}}, "HSE06-D3(BJ) against r²SCAN+rVV10": {"on_each_member's_sign": {"agree": 1, "disagree": 0, "too_close_to_tell": 1}, "on_each_pair's_order": {"agree": 1, "disagree": 0}, "mean_difference": -0.09, "mean_absolute_difference_as_percent_of_the_mean_size": 62.1, "mean_absolute_difference_in_changes_between_members_as_percent_of_their_mean_size": 46.2}, "rev-vdW-DF2 against r²SCAN+rVV10": {"on_each_member's_sign": {"agree": 2, "disagree": 0}, "on_each_pair's_order": {"agree": 1, "disagree": 0}, "mean_difference": 0.04, "mean_absolute_difference_as_percent_of_the_mean_size": 27.6, "mean_absolute_difference_in_changes_between_members_as_percent_of_their_mean_size": 30.8}, "ωB97M-V against r²SCAN+rVV10": {"on_each_member's_sign": {"agree": 2, "disagree": 0}, "on_each_pair's_order": {"agree": 1, "disagree": 0}, "mean_difference": -0.035, "mean_absolute_difference_as_percent_of_the_mean_size": 24.1, "mean_absolute_difference_in_changes_between_members_as_percent_of_their_mean_size": 7.7}, "RPBE against r²SCAN+rVV10": {"on_each_member's_sign": {"agree": 2, "disagree": 0}, "on_each_pair's_order": {"agree": 0, "disagree": 1}, "mean_difference": 0.41, "mean_absolute_difference_as_percent_of_the_mean_size": 282.8, "mean_absolute_difference_in_changes_between_members_as_percent_of_their_mean_size": 184.6}}}, {"quantity": "the energy for the atom to leave with its ligands, in eV", "methods_and_checks": ["A model of a step in thermal atomic layer etching. Materials and reagents are varied systematically, so this pair needn't be a known or workable etch. Each value is the energy of its equation's right side less the left, so a large positive one is a very unfavourable step. What isn't in square brackets is a gas. Each gas is the one written molecule, though some would condense or form dimers, as those of Al and Ga do strongly. Plane-wave PAW DFT, with no zero-point terms. Learned potentials proposed the structures, r²SCAN+rVV10 converged them, and any other method is a single point on those. RPBE has no dispersion term, so can put a state that dispersion binds, as it does a large adsorbed molecule, far too high. This sort missed our check against the temperatures at which chlorosilanes and TiCl₄ begin to etch fluoride powders, which tests only an order. Over 17 cases, the energy of an atom's whole removal from one flat face in r²SCAN+rVV10 put 28 of 38 like pairs (74%) in the measured order, where the mark was 75% and chance gives 50%. Those cases rest on seven slabs, and no other ligand or sort of surface was tested. With two or more ligands on the atom, one search alone can miss a far lower form. "], "members": [{"member": "1", "note": "[Sr with 1 CH₃COO] → [vacancy] + SrF(CH₃COO).", "r²SCAN+rVV10": 6.2, "HSE06-D3(BJ)": 6.16, "rev-vdW-DF2": 5.66, "RPBE": 4.31, "ωB97M-V": 6.29}, {"member": "2", "note": "[Sr with 2 CH₃COO] → [vacancy] + Sr(CH₃COO)₂.", "r²SCAN+rVV10": 5.76, "HSE06-D3(BJ)": 5.76, "rev-vdW-DF2": 5.24, "RPBE": 3.5, "ωB97M-V": 5.85}], "agreement": {"margin": 0.03, "all methods but RPBE": {"on_each_member's_sign": {"agree": 2, "disagree": 0}, "on_each_pair's_order": {"agree": 1, "disagree": 0}}, "all methods": {"on_each_member's_sign": {"agree": 2, "disagree": 0}, "on_each_pair's_order": {"agree": 1, "disagree": 0}}, "HSE06-D3(BJ) against r²SCAN+rVV10": {"on_each_member's_sign": {"agree": 2, "disagree": 0}, "on_each_pair's_order": {"agree": 1, "disagree": 0}, "mean_difference": -0.02, "mean_absolute_difference_as_percent_of_the_mean_size": 0.3, "mean_absolute_difference_in_changes_between_members_as_percent_of_their_mean_size": 9.1}, "rev-vdW-DF2 against r²SCAN+rVV10": {"on_each_member's_sign": {"agree": 2, "disagree": 0}, "on_each_pair's_order": {"agree": 1, "disagree": 0}, "mean_difference": -0.53, "mean_absolute_difference_as_percent_of_the_mean_size": 8.9, "mean_absolute_difference_in_changes_between_members_as_percent_of_their_mean_size": 4.5}, "ωB97M-V against r²SCAN+rVV10": {"on_each_member's_sign": {"agree": 2, "disagree": 0}, "on_each_pair's_order": {"agree": 1, "disagree": 0}, "mean_difference": 0.09, "mean_absolute_difference_as_percent_of_the_mean_size": 1.5, "mean_absolute_difference_in_changes_between_members_as_percent_of_their_mean_size": 0.0}, "RPBE against r²SCAN+rVV10": {"on_each_member's_sign": {"agree": 2, "disagree": 0}, "on_each_pair's_order": {"agree": 1, "disagree": 0}, "mean_difference": -2.08, "mean_absolute_difference_as_percent_of_the_mean_size": 34.7, "mean_absolute_difference_in_changes_between_members_as_percent_of_their_mean_size": 84.1}}}, {"quantity": "the energy of the whole removal from this site, in eV", "methods_and_checks": ["A model of a step in thermal atomic layer etching. Materials and reagents are varied systematically, so this pair needn't be a known or workable etch. Each value is the energy of its equation's right side less the left, so a large positive one is a very unfavourable step. What isn't in square brackets is a gas. Each gas is the one written molecule, though some would condense or form dimers, as those of Al and Ga do strongly. Plane-wave PAW DFT, with no zero-point terms. Learned potentials proposed the structures, r²SCAN+rVV10 converged them, and any other method is a single point on those. RPBE has no dispersion term, so can put a state that dispersion binds, as it does a large adsorbed molecule, far too high. This sort missed our check against the temperatures at which chlorosilanes and TiCl₄ begin to etch fluoride powders, which tests only an order. Over 17 cases, the energy of an atom's whole removal from one flat face in r²SCAN+rVV10 put 28 of 38 like pairs (74%) in the measured order, where the mark was 75% and chance gives 50%. Those cases rest on seven slabs, and no other ligand or sort of surface was tested. With two or more ligands on the atom, one search alone can miss a far lower form. "], "members": [{"member": "1", "note": "[surface] + CH₃COOH → [vacancy] + SrF(CH₃COO) + HF.", "r²SCAN+rVV10": 6.41, "HSE06-D3(BJ)": 6.25, "rev-vdW-DF2": 5.9, "RPBE": 4.81, "ωB97M-V": 6.47}, {"member": "2", "note": "[surface] + 2 CH₃COOH → [vacancy] + Sr(CH₃COO)₂ + 2 HF.", "r²SCAN+rVV10": 6.05, "HSE06-D3(BJ)": 5.87, "rev-vdW-DF2": 5.61, "RPBE": 4.6, "ωB97M-V": 6.06}], "agreement": {"margin": 0.03, "all methods but RPBE": {"on_each_member's_sign": {"agree": 2, "disagree": 0}, "on_each_pair's_order": {"agree": 1, "disagree": 0}}, "all methods": {"on_each_member's_sign": {"agree": 2, "disagree": 0}, "on_each_pair's_order": {"agree": 1, "disagree": 0}}, "HSE06-D3(BJ) against r²SCAN+rVV10": {"on_each_member's_sign": {"agree": 2, "disagree": 0}, "on_each_pair's_order": {"agree": 1, "disagree": 0}, "mean_difference": -0.17, "mean_absolute_difference_as_percent_of_the_mean_size": 2.7, "mean_absolute_difference_in_changes_between_members_as_percent_of_their_mean_size": 5.6}, "rev-vdW-DF2 against r²SCAN+rVV10": {"on_each_member's_sign": {"agree": 2, "disagree": 0}, "on_each_pair's_order": {"agree": 1, "disagree": 0}, "mean_difference": -0.475, "mean_absolute_difference_as_percent_of_the_mean_size": 7.6, "mean_absolute_difference_in_changes_between_members_as_percent_of_their_mean_size": 19.4}, "ωB97M-V against r²SCAN+rVV10": {"on_each_member's_sign": {"agree": 2, "disagree": 0}, "on_each_pair's_order": {"agree": 1, "disagree": 0}, "mean_difference": 0.035, "mean_absolute_difference_as_percent_of_the_mean_size": 0.6, "mean_absolute_difference_in_changes_between_members_as_percent_of_their_mean_size": 13.9}, "RPBE against r²SCAN+rVV10": {"on_each_member's_sign": {"agree": 2, "disagree": 0}, "on_each_pair's_order": {"agree": 1, "disagree": 0}, "mean_difference": -1.53, "mean_absolute_difference_as_percent_of_the_mean_size": 24.5, "mean_absolute_difference_in_changes_between_members_as_percent_of_their_mean_size": 41.7}}}, {"quantity": "the energy of the whole removal from the bulk crystal, in eV", "methods_and_checks": ["A model of a step in thermal atomic layer etching. Materials and reagents are varied systematically, so this pair needn't be a known or workable etch. Each value is the energy of its equation's right side less the left, so a large positive one is a very unfavourable step. What isn't in square brackets is a gas. Each gas is the one written molecule, though some would condense or form dimers, as those of Al and Ga do strongly. Plane-wave PAW DFT, with no zero-point terms. Learned potentials proposed the structures, r²SCAN+rVV10 converged them, and any other method is a single point on those. RPBE has no dispersion term, so can put a state that dispersion binds, as it does a large adsorbed molecule, far too high. This sort missed our check against the temperatures at which chlorosilanes and TiCl₄ begin to etch fluoride powders, which tests only an order. Over 17 cases, the energy of an atom's whole removal from one flat face in r²SCAN+rVV10 put 28 of 38 like pairs (74%) in the measured order, where the mark was 75% and chance gives 50%. Those cases rest on seven slabs, and no other ligand or sort of surface was tested. With two or more ligands on the atom, one search alone can miss a far lower form. "], "members": [{"member": "1", "note": "[Sr's share of the crystal] + CH₃COOH → SrF(CH₃COO) + HF.", "r²SCAN+rVV10": 4.25, "HSE06-D3(BJ)": 4.18, "rev-vdW-DF2": 3.88, "RPBE": 3.05, "ωB97M-V": 4.23}, {"member": "2", "note": "[Sr's share of the crystal] + 2 CH₃COOH → Sr(CH₃COO)₂ + 2 HF.", "r²SCAN+rVV10": 3.89, "HSE06-D3(BJ)": 3.8, "rev-vdW-DF2": 3.59, "RPBE": 2.84, "ωB97M-V": 3.82}], "agreement": {"margin": 0.03, "all methods but RPBE": {"on_each_member's_sign": {"agree": 2, "disagree": 0}, "on_each_pair's_order": {"agree": 1, "disagree": 0}}, "all methods": {"on_each_member's_sign": {"agree": 2, "disagree": 0}, "on_each_pair's_order": {"agree": 1, "disagree": 0}}, "HSE06-D3(BJ) against r²SCAN+rVV10": {"on_each_member's_sign": {"agree": 2, "disagree": 0}, "on_each_pair's_order": {"agree": 1, "disagree": 0}, "mean_difference": -0.08, "mean_absolute_difference_as_percent_of_the_mean_size": 2.0, "mean_absolute_difference_in_changes_between_members_as_percent_of_their_mean_size": 5.6}, "rev-vdW-DF2 against r²SCAN+rVV10": {"on_each_member's_sign": {"agree": 2, "disagree": 0}, "on_each_pair's_order": {"agree": 1, "disagree": 0}, "mean_difference": -0.335, "mean_absolute_difference_as_percent_of_the_mean_size": 8.2, "mean_absolute_difference_in_changes_between_members_as_percent_of_their_mean_size": 19.4}, "ωB97M-V against r²SCAN+rVV10": {"on_each_member's_sign": {"agree": 2, "disagree": 0}, "on_each_pair's_order": {"agree": 1, "disagree": 0}, "mean_difference": -0.045, "mean_absolute_difference_as_percent_of_the_mean_size": 1.1, "mean_absolute_difference_in_changes_between_members_as_percent_of_their_mean_size": 13.9}, "RPBE against r²SCAN+rVV10": {"on_each_member's_sign": {"agree": 2, "disagree": 0}, "on_each_pair's_order": {"agree": 1, "disagree": 0}, "mean_difference": -1.13, "mean_absolute_difference_as_percent_of_the_mean_size": 27.6, "mean_absolute_difference_in_changes_between_members_as_percent_of_their_mean_size": 41.7}}}]}